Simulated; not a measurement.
{"formula": "Zr2GaAl3", "space_group": "R-3m", "property": "optical response and colour of a metal", "method": {"name": "r²SCAN", "program": "dft", "known_error": "In our tests on 21 metals, its reflectance near 633 nm missed the measured one by 4 percentage points in the median, but by 19 to 28 in copper, TiN and AuAl₂, and in an earlier test by 38 in VN."}, "notes": ["The spectrum is that of independent particles, without local fields or spin–orbit coupling. The free electrons' damping isn't calculated, but taken as 0.1 eV. The transitions between bands are smeared by 0.1 eV, and their lifetimes, which would smooth peaks and dips, are left out.", "A reflectance is a flat surface's at normal incidence, and the colour is that of its mirror reflection in daylight. They and ε are means over polarisations. The film is free-standing and has that mean ε, and the sunlight is AM1.5G. The sphere is far smaller than the wavelength, and a value for a range is a mean over photon energy.", "The lowest plasmon is taken as the first energy at which ε₁ rises through zero with an ε₂ under 2, or under 5 if that zero is sharp. The strongest peak of energy loss can lie far higher. Over 8 eV ε₁ often grazes zero, so the plasmon can be many eV wide, and another zero could have counted. Its energy hasn't been tested against measurement."], "values": {"unscreened_plasma_energy_of_free_electrons_eV": 1.97, "polarisation_of_plasmon_and_onset": "none, as they are those of the mean ε", "lowest_plasmon_eV": 16.44, "interband_onset_eV": null, "reflectance_percent": {"450 nm": 54, "550 nm": 54, "633 nm": 59, "650 nm": 59}, "permittivity_at_633_nm": {"ε1": 3.1, "ε2": 31}, "interband_ε2": {"0.5 eV": 59, "0.75 eV": 39, "1 eV": 34, "1.25 eV": 31, "1.5 eV": 35, "2 eV": 30, "3 eV": 19, "5 eV": 13}, "colour_CIELAB": {"L*": 79, "a*": 3, "b*": 1, "C*": 4}, "sunlight_absorbed_by_an_opaque_piece_percent": 43, "daylight_through_a_10_nm_film_percent": 18, "width_of_hyperbolic_range_eV": 0.0, "absorption_of_a_small_sphere_in_water_um2_per_um3": {"400 to 700 nm": 11, "700 to 1350 nm": 3.5}, "mean_interband_ε2_from_800_to_2500_nm": 37}, "structure": {"cell": {"a": 5.292, "c": 12.879}, "sites": [["Zr", "6c", 0, 0, 0.3761], ["Ga", "3a", 0, 0, 0], ["Al", "9d", 0.5, 0, 0.5]], "relaxed_in": "r²SCAN", "starting_structure": "a calculated one from the Alexandria database"}, "ground_state": {"method": "r²SCAN", "program": "dft", "energy_above_hull_meV_per_atom": 12, "magnetic_order": "none"}, "notes_on_the_results": {"notes": ["The free electrons' plasma energy is 1.97 eV (1.9 across c and 2.0 along c). The mean ε₁ first rises through zero at 0.13 eV, but with an ε₂ of 233 that is too damped to count as a plasmon. The lowest zero that is sharp, or has little loss, is the plasmon at 16.44 eV.", "The mean ε₂ of the transitions between bands is already over 1 at 0.3 eV, the lowest energy that is looked at, so no onset is given. A clear window, in which it stays under 1 just above the plasmon, is looked for only where the plasmon lies under 5 eV.", "At 633 nm, by axis, ε is 5.1 + 32i across c and −1.1 + 29i along c.", "The absorption of a small sphere of it in water has no strong, clear peak between 0.5 and 5 eV, but rises to 42 μm² per μm³ by 5 eV. The sphere's plasmon needs ε₁ near −3.5 and a small ε₂.", "From 1.90 eV to 2.20 eV, ε₁ is negative for one polarisation and positive for another, and that is the widest of several such stretches. But to count as hyperbolic it has to be larger in size than ε₂ in both, and no such range is 0.05 eV wide. Within that stretch it comes nearest at 2.04 eV, where ε is 2.3 + 29i across c and −2.0 + 26i along c."]}, "run_times": {"this_property": ["r²SCAN single point with independent-particle optics (6 atoms, 8×8×8 k-mesh, 65 bands, k·p interpolation between the k-points): 29 s on 4 vCPUs (AMD EPYC)."]}}